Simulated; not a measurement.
{"formula": "LuNbO4", "space_group": "P2/c", "property": "lattice thermal conductivity", "of": {"temperature_K": 300}, "method": {"name": "the phonons' Boltzmann equation with three-phonon, four-phonon and isotope scattering, and wave-like tunnelling between branches, on forces from r²SCAN", "program": "The DFT code, phono3py 4.13 and FourPhonon 1.3, with our own scripts for the force constants", "known_error": "In our test of r²SCAN near 300 K on 44 crystals that are bonded in three dimensions, it lay typically 13% above single crystals' measured values and 50% above polycrystals', and one in ten was off by a factor of 2."}, "notes": ["The crystal is taken as perfectly ordered, and any mixing of its elements on one kind of site, as in a solid solution, would usually lower the conductivity, and greatly if their masses differ widely.", "The conductivity is a mean over directions, for the perfect lattice as it is at 0 K, whether or not that survives to this temperature.", "The force constants were fitted to the forces in 118 randomly displaced supercells, with Born charges found by perturbation theory with r²SCAN.", "The strongest bonds set the cubic forces' share, which says little of a loosely held atom.", "The carriers' medians are weighted by the heat that each mode carries, and that of the free path needn't be the product of the other two. These medians follow whichever modes still carry the heat, so more scattering can raise them.", "Branches are counted from the lowest at each wavevector.", "The phonons' mesh has 729 wavevectors, and a listed mode's share of the heat is that of all its equivalent wavevectors together. The modes nearest Γ also stand for the longer waves that the mesh misses, so their shares, and those of the lowest frequencies, depend on the mesh.", "Tunnelling between branches is in the conductivity, and is left out of the shares of the heat and of the medians.", "An element's sites are numbered in the order in which the structure lists them.", "Wavevectors q are in the reciprocal axes of the conventional cell.", "The remaining notes are on the crystal's structure and ground state.", "In a wide-gap oxide of Ti, V, Nb, Ta, Mo or W, the gap in r²SCAN is typically 0 to 15% below the measured edge of absorption, by our tests."], "values": {"conductivity_W_per_m_K": 5.7, "conductivity_by_axis_W_per_m_K": {"a": 6.0, "b": 4.5, "c": 6.5}, "principal_conductivities_W_per_m_K": [4.5, 5.8, 6.8], "isotopically_pure_conductivity_W_per_m_K": 5.7, "conductivity_in_100_nm_grains_W_per_m_K": 4.2, "conductivity_by_axis_within_one_100_nm_grain_W_per_m_K": {"a": 4.0, "b": 3.6, "c": 4.8}, "frequency_below_which_heat_is_carried_in_100_nm_grains_cm-1": {"50%": 86, "90%": 365}, "percent_of_heat_by_the_lowest_three_branches_in_100_nm_grains": 62, "lattice_thermal_diffusivity_mm2_per_s": 2.1, "isochoric_heat_capacity_MJ_per_m3_K": 2.67, "heat_carriers": {"median_free_path_nm": 25, "median_speed_km_per_s": 2.8, "median_lifetime_ps": 7.5, "percent_of_heat_capacity_that_carries_half_the_heat": 1.1}, "frequency_below_which_heat_is_carried_cm-1": {"50%": 67, "90%": 303}, "percent_of_heat_by_frequency_cm-1": {"0 to 50": 34, "50 to 100": 36, "100 to 150": 10, "150 to 200": 4, "200 to 250": 4, "250 to 300": 2, "300 to 350": 3, "350 to 400": 2, "400 to 450": 1, "over 450": 5}, "percent_of_heat_by_branch": {"1": 19, "2": 27, "3": 26, "4": 2, "5": 2, "6": 3, "7 to 36": 21}, "modes_that_carry_the_most_heat": [{"branch": 3, "at": "q = (1/9, 0, 0)", "equivalent_wavevectors": 2, "frequency_cm-1": 50, "speed_km_per_s": 6.6, "lifetime_ps": 48, "percent_of_heat": 6.0}, {"branch": 3, "at": "q = (0, 0, 1/9)", "equivalent_wavevectors": 2, "frequency_cm-1": 45, "speed_km_per_s": 6.1, "lifetime_ps": 40, "percent_of_heat": 4.2}, {"branch": 3, "at": "q = (0, 1/9, 1/9)", "equivalent_wavevectors": 4, "frequency_cm-1": 55, "speed_km_per_s": 5.4, "lifetime_ps": 13, "percent_of_heat": 1.8}, {"branch": 3, "at": "q = (1/9, 1/9, 0)", "equivalent_wavevectors": 4, "frequency_cm-1": 58, "speed_km_per_s": 5.6, "lifetime_ps": 10, "percent_of_heat": 1.6}, {"branch": 2, "at": "q = (1/9, 0, −1/9)", "equivalent_wavevectors": 2, "frequency_cm-1": 35, "speed_km_per_s": 3.3, "lifetime_ps": 52, "percent_of_heat": 1.5}, {"branch": 2, "at": "q = (1/9, 0, 1/9)", "equivalent_wavevectors": 2, "frequency_cm-1": 38, "speed_km_per_s": 3.4, "lifetime_ps": 52, "percent_of_heat": 1.4}, {"branch": 2, "at": "q = (1/9, 1/9, 1/9)", "equivalent_wavevectors": 4, "frequency_cm-1": 43, "speed_km_per_s": 3.2, "lifetime_ps": 33, "percent_of_heat": 1.4}, {"branch": 2, "at": "q = (1/9, 1/9, 0)", "equivalent_wavevectors": 4, "frequency_cm-1": 33, "speed_km_per_s": 3.2, "lifetime_ps": 24, "percent_of_heat": 1.2}], "heat_capacity_weighted_anharmonic_linewidth_percent_of_frequency": 2.3, "cubic_forces_at_classical_thermal_displacements_percent_of_harmonic": 14, "four_phonon_percent_of_heat_carrying_phonons_scattering": 5, "tunnelling_percent_of_conductivity": 7}, "structure": {"cell": {"a": 5.051, "b": 5.358, "c": 5.246, "beta": 95.29}, "sites": [["Lu", "2e", 0, 0.2409, 0.25], ["Nb", "2f", 0.5, 0.7088, 0.25], ["O", "4g", 0.2503, 0.0744, 0.5891], ["O", "4g", 0.2605, 0.4403, 0.9799]], "relaxed_in": "r²SCAN", "starting_structure": "a calculated one from the Materials Project"}, "ground_state": {"method": "r²SCAN", "program": "dft", "energy_above_hull_meV_per_atom": 0, "magnetic_order": "none"}, "notes_on_the_results": {"notes": ["The direction of the lowest principal value lies along b.", "The conductivity would be 5% higher without four-phonon scattering, and 1% lower in the relaxation-time approximation.", "Our own correction for the longest sound waves, which phono3py's mesh samples poorly, gives 13% of the conductivity.", "The grains' walls are taken to scatter every phonon. The conductivity in grains includes 0.38 W/(m K) of tunnelling, which was calculated again with the walls' scattering added to the modes' widths. The values by axis within one grain include tunnelling.", "Tunnelling isn't calculated again for the mean values without four-phonon scattering and with one isotope of each element, but is held at 0.38 W/(m K).", "By the fitted force constants, the lowest optical mode at Γ is 111 cm⁻¹, moving the atoms mostly along b, with 67% of its kinetic energy on Lu, 22% on Nb and 11% on O; and the lowest mode of the waves that double the cell, at q = (1/2, 0, 0), is 61 cm⁻¹, moving the atoms mostly along c, with 69% of its kinetic energy on Lu and 23% on O (12% on O1 and 10% on O2). A mode can be low because its atoms are heavy, so these shares needn't show which atom is held most loosely.", "A separate calculation of its harmonic spectrum, by frozen waves, found no imaginary mode at its own wavevectors."]}, "run_times": {"this_property": ["Drawing of randomly displaced supercells: 2 s on 4 vCPUs (AMD EPYC).", "r²SCAN single point, 32 runs: from 10 s (60 atoms, 2×2×2 k-mesh) to 20 s (60 atoms, 9 k-points) on 16 vCPUs (AMD EPYC), summing to 7.2 min.", "r²SCAN single point, 90 runs: from 15 s (36 atoms, 6 k-points) to 37 s (60 atoms, 6 k-points) on 4 vCPUs (AMD EPYC), summing to 40 min.", "r²SCAN DFPT permittivity and Born charges with their ground state (12 atoms, 72 k-points, further k-points of its own for the field's response): 12 s on 16 vCPUs (AMD EPYC).", "phono3py and FourPhonon, phonon Boltzmann transport with three-phonon scattering and randomly sampled four-phonon processes, after a fit of force constants to given forces (12 atoms, 729 three-phonon q-points): 6.0 min on 16 vCPUs (Intel Xeon).", "Together these used 6.2 vCPU-hours."]}}